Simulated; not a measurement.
{"formula": "BaB2Se4", "space_group": "Cc", "property": "relaxed structure and formation energy", "method": {"name": "r²SCAN+rVV10", "program": "dft", "known_error": "On compounds with a large volume per atom in our tests, it missed measured formation enthalpies by 0.06 eV per atom and volumes by 1.7% on average. Its competing phases and elements may have used any of our builds. Put on one zero, their energies agreed within 0.13 meV per atom in nine of ten, but about one magnetic run in fifty ended in another state."}, "notes": ["A learned potential took the relaxation's first steps, and DFT finished it. No distortion of lower symmetry was looked for, except any that an order of spins or orbitals brings, so the crystal may be unstable against one.", "The hull is built from a list of measured and predicted phases of these elements, in the same method. Most of those were relaxed by a learned potential and then loosely by DFT, which in a few left the potential's cell as it was.", "A label such as B1 counts that element's sites, in the structure's order.", "The formation energy is relative to bcc Ba, α-rhombohedral B and trigonal Se.", "Our list of phases has no other structure of this formula, so none was compared.", "The gap in r²SCAN+rVV10 is typically 20 to 30% too narrow, by our tests."], "values": {"formation_energy_eV_per_atom": -0.868, "energy_above_hull_meV_per_atom": 0, "cohesive_energy_eV_per_atom": 4.53, "band_gap_eV": 2.39, "gap_is_direct": false, "least_direct_gap_eV": 2.5, "density_g_per_cm3": 4.67, "volume_Å3_per_atom": 24.11, "magnetic_order": "none", "dimensions_of_bonding": 3, "is_polar": true, "nearest_neighbours_Å": {"B–Se": 1.92, "Ba–Se": 3.35}, "neighbours": {"Ba": "10 Se (8 at 3.35 to 3.50 and 2 at 4.03 to 4.06 Å) [1 more Se at 4.61 Å]", "B1": "4 Se (1 at 2.04, 1 at 2.05 and 2 at 2.08 Å)", "B2": "3 Se (1 at 1.92, 1 at 1.95 and 1 at 1.96 Å)", "Se1": "1 B at 1.92 Å and 3 Ba (1 at 3.35, 1 at 3.49 and 1 at 3.50 Å)", "Se2": "2 B at 2.04 and 2.05 Å (106° apart) and 2 Ba at 3.36 and 3.45 Å", "Se3": "2 B at 1.95 and 2.08 Å (114° apart) and 2 Ba at 3.42 and 4.03 Å", "Se4": "2 B at 1.96 and 2.08 Å (103° apart) and 3 Ba (1 at 3.42, 1 at 3.43 and 1 at 4.06 Å)"}, "shortest_distances_of_other_pairs_Å": {"Ba–B": 3.56}, "lowest_mixture_of_other_formulas": [{"formula": "Ba7B4Se13", "space_group": "C2/c", "share_of_atoms": 0.381, "formation_energy_eV_per_atom": -1.538, "structure_is_from": "the Materials Project"}, {"formula": "BSe", "space_group": "C2/m", "share_of_atoms": 0.318, "formation_energy_eV_per_atom": -0.238, "structure_is_from": "our own calculations"}, {"formula": "Ba2B4Se13", "space_group": "P2_1/c", "share_of_atoms": 0.302, "formation_energy_eV_per_atom": -0.67, "structure_is_from": "the Materials Project"}], "energy_above_that_mixture_meV_per_atom": -4}, "structure": {"cell": {"a": 6.927, "b": 16.517, "c": 6.38, "beta": 112.34}, "sites": [["Ba", "4a", 0, 0.1556, 0], ["B", "4a", 0.0821, 0.4798, 0.9101], ["B", "4a", 0.3109, 0.1352, 0.588], ["Se", "4a", 0.105, 0.2191, 0.5301], ["Se", "4a", 0.2712, 0.4854, 0.7311], ["Se", "4a", 0.3088, 0.0475, 0.7906], ["Se", "4a", 0.4904, 0.1399, 0.4133]], "relaxed_in": "r²SCAN+rVV10", "before_relaxation": {"source": "a guess, made by putting other elements into another crystal's structure, and relaxing or resizing it with learned potentials", "space_group": "Cc", "cell": {"a": 7.091, "b": 16.619, "c": 6.405, "beta": 110.41}, "sites": [["Ba", "4a", 0, 0.1547, 0], ["B", "4a", 0.0757, 0.4809, 0.8977], ["B", "4a", 0.3092, 0.1351, 0.5789], ["Se", "4a", 0.1115, 0.2188, 0.5296], ["Se", "4a", 0.2601, 0.488, 0.7141], ["Se", "4a", 0.3133, 0.0506, 0.7903], ["Se", "4a", 0.4785, 0.1378, 0.3942]]}}, "notes_on_the_results": {"notes": ["Through its 10 Se, Ba shares faces with 2 Ba, edges with 2 Ba and 6 B, and corners with 6 Ba and 5 B. Through its 4 Se, B1 shares edges with 3 Ba, and corners with 3 Ba and 4 B (B–Se–B 103 to 114°). Through its 3 Se, B2 shares edges with 3 Ba, and corners with 2 Ba and 2 B (B–Se–B 103 to 114°).", "The relaxed crystal is itself among the listed phases, one built by analogy with a form of BaB₂S₄.", "No moments survive from a start with parallel spins.", "The band gap is indirect, from Γ to a point near k = (0.41, 0, −0.37). The least direct gap lies at a point near k = (0.39, 0, −0.46). Here k is in the reciprocal axes of the conventional cell."]}, "run_times": {"relaxation_and_ground_state": ["The learned potential PET-MAD, first guess at the structure, which DFT may not use (14 atoms): 12 s on 4 vCPUs (Intel Xeon).", "r²SCAN+rVV10 single point (14 atoms, 32 k-points, spin-polarised): 33 s on 4 vCPUs (AMD EPYC).", "r²SCAN+rVV10 single point (14 atoms, 120 k-points): 13 s on 16 vCPUs (AMD EPYC).", "r²SCAN+rVV10 relaxation (14 atoms, 32 k-points, 7 steps): 15 s on 16 vCPUs (AMD EPYC).", "r²SCAN+rVV10 single point with band energies, 2 runs (14 atoms, 32 k-points): 11 s (bands at 25 k-points) and 24 s (bands at 80 k-points) on 16 vCPUs (AMD EPYC).", "r²SCAN+rVV10 single point with band energies (14 atoms, 32 k-points, bands at 15 k-points): 26 s on 4 vCPUs (AMD EPYC).", "Together these used 22 vCPU-minutes."]}}